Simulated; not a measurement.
{"formula": "Zr12Co5Bi", "space_group": "Immm", "property": "electric field gradients and quadrupole couplings", "method": {"name": "r²SCAN", "program": "dft", "known_error": "In our tests on 74 crystals, none a known magnet or with a U, 83 quadrupole couplings lay typically 10% from the measured ones, but small ones can be far off, and in four salts with nearly degenerate d orbitals Fe's Mössbauer splittings were mostly 1.6 to 3 times too large."}, "notes": ["The gradients are for atoms at rest. Vzz is the tensor's principal value of largest size. A coupling is the size of eQVzz/h, for the isotope's tabulated quadrupole moment Q (Stone, IAEA, INDC(NDS)-0833, 2021, and for Bi arXiv:2503.19488). A site's number counts its element's sites in the structure's order. The gradients are calculated with harder PAW data than usual, which can change the gradients at elements other than Bi by about a tenth.", "Spin–orbit coupling is left out, which can move the gradients at and beside Bi. In our tests it moved some heavy elements' by next to nothing, and Bi's in Bi₂Se₃ by over half.", "The gradients are those of the magnetic state, whose order, uneven filling of the orbitals or slight distortion can give a site a gradient or an asymmetry that the structure's symmetry forbids. Where it makes a site's atoms differ, the largest is given. An NQR line leaves out the hyperfine field of that order, which would split it.", "The remaining notes are on the crystal's structure and ground state.", "r²SCAN puts the magnetic metals Cr, Fe and Co too low in energy beside many of their compounds, so one that has been made can seem unstable, most of all where that element is among its competing phases.", "r²SCAN can give a metal moments that are too large, or that the real one lacks, and can choose the wrong order."], "caution": "Some of these results are doubtful; see the notes after them.", "structure": {"cell": {"a": 8.346, "b": 8.684, "c": 9.897}, "sites": [["Zr", "8l", 0, 0.1906, 0.2194], ["Zr", "8m", 0.3146, 0, 0.3217], ["Zr", "8n", 0.2925, 0.181, 0], ["Co", "2a", 0, 0, 0], ["Co", "4g", 0, 0.3411, 0], ["Co", "4j", 0.5, 0, 0.1254], ["Bi", "2c", 0.5, 0.5, 0]], "relaxed_in": "r²SCAN", "starting_structure": "a calculated one from the Alexandria database"}, "values": {"sites": {"Zr1": {"Vzz_1e21_V_per_m2": -6.14, "asymmetry": 0.85, "isotope": "91Zr", "quadrupole_coupling_size_MHz": 26.1, "highest_NQR_line_MHz": 7.09}, "Zr2": {"Vzz_1e21_V_per_m2": -2.66, "asymmetry": 0.2, "isotope": "91Zr", "quadrupole_coupling_size_MHz": 11.3, "highest_NQR_line_MHz": 3.37}, "Zr3": {"Vzz_1e21_V_per_m2": -12.1, "asymmetry": 0.63, "isotope": "91Zr", "quadrupole_coupling_size_MHz": 51.6, "highest_NQR_line_MHz": 14.5}, "Co1": {"Vzz_1e21_V_per_m2": 3.49, "asymmetry": 0.79, "isotope": "59Co", "quadrupole_coupling_size_MHz": 35.4, "highest_NQR_line_MHz": 7.08}, "Co2": {"Vzz_1e21_V_per_m2": -1.77, "asymmetry": 0.63, "isotope": "59Co", "quadrupole_coupling_size_MHz": 17.9, "highest_NQR_line_MHz": 3.68}, "Co3": {"Vzz_1e21_V_per_m2": 9.42, "asymmetry": 0.59, "isotope": "59Co", "quadrupole_coupling_size_MHz": 95.7, "highest_NQR_line_MHz": 19.8}, "Bi": {"Vzz_1e21_V_per_m2": -8.73, "asymmetry": 0.3, "Vzz_axis": "along a", "isotope": "209Bi", "quadrupole_coupling_size_MHz": 89.0, "highest_NQR_line_MHz": 14.7}}}, "ground_state": {"method": "r²SCAN", "program": "dft", "energy_above_hull_meV_per_atom": 74, "magnetic_order": "ferrimagnetic"}, "notes_on_the_results": {"notes": ["By Löwdin's projections, Bi's p orbital along the axis of Vzz holds 1.27 electrons, and the two across it 1.27 each on average. These counts move charge from anions to cations, so they compare only between sites with like neighbours, and to about 0.03 electron. In our tests an imbalance of under 0.2 electron followed the gradient poorly.", "At Zr1, Zr2, Zr3, Co1, Co2 and Co3, a coarser mesh of k-points may change the gradient by up to a quarter, or by 0.04 × 10²¹ V/m² where it is small.", "Where the asymmetry is near 1, Vzz's sign and axis say little."]}, "run_times": {"this_property": ["r²SCAN single point with electric field gradients, 2 runs (18 atoms, spin-polarised, 800 eV cutoff): 4.8 min (256 k-points) and 13 min (8×8×8 k-mesh) on 16 vCPUs (Intel Xeon).", "r²SCAN single point (18 atoms, 256 k-points, spin-polarised): 3.5 min on 16 vCPUs (Intel Xeon).", "Together these used 5.6 vCPU-hours."]}}